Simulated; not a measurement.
{"material": "ZrO2, as a (001) film at -2% biaxial strain", "series": ["Fluorite oxides, in a cell of 32 formula units, as a (001) film at -2% strain: the host changes", "ZrO2, in a cell of 32 formula units, as a (001) film: the strain changes", "ZrO2, in a cell of 32 formula units, as a film at -2% strain: the film's plane changes"], "method": "Plane-wave PAW DFT in our DFT code, with static nuclei, in a neutral periodic cell of 32 formula units, Zr32O64. Structures were searched with the learned potential PET-MAD, which also proposed the steps, and relaxed on r²SCAN+rVV10's forces at the k-point (¼, ¼, ¼). Values in r²SCAN, PBEsol and LDA are each relaxed again in that functional, on its own lattice, and HSE06's are single points on the r²SCAN+rVV10 structures. Energies, gaps and charges are taken on four k-points that include Γ, after a search for lower electronic states, which also tries spin in the main method, and in the others if the gap is narrow. A gap is between the last filled and the first empty level there, a defect's included. The smooth cutoff is centred at 570 eV, or 510 eV in HSE06. The film is a bulk cell with no surfaces, whose plane is held at this strain from the same composition's stress-free polar phase (positive is tensile). It can stretch and shear out of that plane. The polar phase's long axis is a, its polar and spacer layers alternate along b, and its polar axis is c. Space groups are those of the pure oxides. The starting state was tested for a plateau by relaxing its atoms further, towards 0.001 eV/Å, and then its cell if they moved, and any fall of over 0.5 meV per formula unit was kept. The reversed states and any minimum on a route weren't tested so. The RPA (with screening to 400 eV) is a single point on r²SCAN's orbitals, with the r²SCAN+rVV10 structures folded back to their small cells (4×4×4 k-points for 12 atoms). VASP 6.6.1 repeated the r²SCAN+rVV10 points at (¼, ¼, ¼) and 600 eV. Coordinations are Hoppe's effective ones, with their weighted bond lengths. Uniform reversal is a climbing elastic band on which the rows of anions along c are held in step, as is the ions' net shift along a and b. The atoms are otherwise free. A barrier is its top over the starting state. That top wasn't tested for a second unstable direction, so a lower way may lie beside it. The polarisation is half the charge that a reversal moves along c, by Berry phases. Those phases, and the images' and the reversed state's energies, are at (¼, ¼, ¼). The steepest slope is the field along c at which the band's own path would run downhill throughout. Nothing is relaxed in a field, so it only estimates the intrinsic coercive field. Real films switch by nuclei and moving walls, at lower fields. The free path holds no atoms, and its barrier depends on the cell's size. It was searched with PET-MAD, on which its way between the saddles rests. The other methods have only the saddle that is highest in the main one.", "known_errors": ["The checks against measurements give mean differences, for r²SCAN+rVV10 unless another method is named. Our marks were set beforehand. A value's is in brackets, and changes between compositions or stresses have to be within 50% of their size, with 80% going the right way.", "The polarisation by the tetragonal route, against spontaneous ones inferred from Y-doped HfO2 films: 12% off on 3 values (mark 20%). This met our marks.", "That polarisation, against √3 times the remanent one of (111) HfO2 films with Ce, Y or Zr: 2.1 times as large on 5 values (mark 20%); the changes are 46% off; 2 of 2 go the right way. This missed our marks. A remanent value counts only the part of a film that is polar and switches.", "The steepest slope of a uniform reversal's energy against its polarisation, on the route where it's least, against the coercive fields along c of (111) HfO2 films with Ce, Y or Zr: 7.7 times as large on 5 values (mark 50%). This missed our marks. Films switch by nuclei and moving walls.", "Barriers have no measured values. Other dopants weren't checked, nor the effects of vacancies or strain.", "VASP's r²SCAN+rVV10 differs by 4% on 22 barriers (of 74 meV per formula unit on average).", "In undoped crystals, on 24 barriers (of 106 meV per formula unit on average), the differences from the RPA are 5% for r²SCAN+rVV10, 7% for r²SCAN, 5% for PBEsol, 9% for LDA and 12% for HSE06.", "The free path is searched twice, the second time harder, and the lower sound one is kept. ", "Our DFT code warns that the Berry phases' mesh is coarse, but 2×2×4 k-points changed 15 polarisations by 0.3% at most.", "Another quasi-random arrangement of the dopants changed 48 uniform barriers by 11% on average, and 37 meV per formula unit at most."], "doubts": ["Some of these results are doubtful; see the notes after them."], "starting_state": {"r²SCAN+rVV10": {"a_b_c_A": [5.165, 4.96, 5.152], "volume_per_cation_site_A3": 33.0, "by_element": {"Zr": {"coordination": 6.8, "bond_A": 2.131, "bader_charge_e": 2.69}, "O": {"coordination": 3.4, "bond_A": 2.129, "bader_charge_e": -1.34}}, "mean_anion_shifts_from_fluorite_A": {"tetragonal_along_a": 0.345, "polar_along_c": 0.306, "antipolar_along_c": 0.301}, "mean_stress_in_the_plane_GPa": -9.9}, "gap_eV": {"r²SCAN+rVV10": 4.37, "HSE06": 5.49}}, "uniform_reversal": {"by the tetragonal structure": {"motion": "The threefold oxygens go back through their fluorite sites, and the same layers end polar.", "barrier_meV_per_formula_unit": {"r²SCAN+rVV10": 46.6, "r²SCAN": 45.4, "PBEsol": 43.5, "HSE06": 42.7, "r²SCAN+rVV10 in VASP": 46.4, "RPA@r²SCAN": 47.1}, "polarisation_uC_per_cm2": {"r²SCAN+rVV10": 60.7, "r²SCAN": 59.1, "PBEsol": 61.0, "LDA": 62.0}, "steepest_slope_as_a_field_there_and_back_MV_per_cm": {"r²SCAN+rVV10": [11.9, 12.0], "r²SCAN": [11.7, 11.7], "PBEsol": [11.2, 11.3], "LDA": [11.1, 11.1]}, "reversed_state's_energy_meV_per_formula_unit": {"r²SCAN+rVV10": 0.0, "r²SCAN": 0.0, "PBEsol": 0.0, "LDA": 0.0}, "r²SCAN+rVV10": {"tetragonal_minimum": "yes", "anions'_mean_travel_against_the_cations_A": 0.611, "effective_charge_of_an_anion_over_that_travel_e": -2.04, "images": {"charge_switched_uC_per_cm2": [0.0, 7.9, 15.8, 23.6, 29.7, 44.3, 60.7, 76.9, 91.6, 97.6, 105.6, 113.4, 121.3], "energy_meV_per_formula_unit": [0.0, 8.6, 27.2, 42.7, 46.6, 31.8, 17.9, 31.8, 46.6, 42.8, 27.2, 8.6, 0.0], "largest_force_left_eV_per_A": 0.02}}, "top": {"r²SCAN+rVV10": {"a_b_c_A": [5.165, 4.96, 5.159], "volume_per_cation_site_A3": 33.04, "by_element": {"Zr": {"coordination": 6.5, "bond_A": 2.125, "bader_charge_e": 2.69}, "O": {"bond_A": 2.124, "bader_charge_e": -1.35}}, "mean_anion_shifts_from_fluorite_A": {"tetragonal_along_a": 0.287, "polar_along_c": -0.145, "antipolar_along_c": -0.107}, "mean_stress_in_the_plane_GPa": -10.4}, "gap_eV": {"r²SCAN+rVV10": 4.7, "HSE06": 5.85}}}, "with the layers changing roles": {"motion": "The spacer layers turn polar as the polar ones turn into spacers. Halfway is the Pbcn structure, or the tetragonal one where the antipolar shift vanishes.", "barrier_meV_per_formula_unit": {"r²SCAN+rVV10": 46.6, "r²SCAN": 45.5, "PBEsol": 43.5, "HSE06": 42.7, "r²SCAN+rVV10 in VASP": 46.4, "RPA@r²SCAN": 47.1}, "polarisation_uC_per_cm2": {"r²SCAN+rVV10": 60.7, "r²SCAN": 59.1, "PBEsol": 61.0, "LDA": 62.0}, "steepest_slope_as_a_field_there_and_back_MV_per_cm": {"r²SCAN+rVV10": [11.9, 12.1], "r²SCAN": [11.7, 11.6], "PBEsol": [11.8, 11.8], "LDA": [11.0, 11.0]}, "reversed_state's_energy_meV_per_formula_unit": {"r²SCAN+rVV10": 0.0, "r²SCAN": 0.0, "PBEsol": 0.0, "LDA": 0.0}, "antipolar_shift_near_halfway_A": {"r²SCAN+rVV10": 0.0, "r²SCAN": 0.0, "PBEsol": 0.0, "LDA": 0.0}, "r²SCAN+rVV10": {"anions'_mean_travel_against_the_cations_A": 0.611, "effective_charge_of_an_anion_over_that_travel_e": -2.04, "images": {"charge_switched_uC_per_cm2": [0.0, 10.9, 19.8, 29.3, 35.1, 44.9, 61.3, 76.8, 86.0, 91.7, 100.9, 110.3, 121.3], "energy_meV_per_formula_unit": [0.0, 15.1, 36.3, 46.6, 43.9, 30.8, 17.9, 31.4, 43.8, 46.6, 37.7, 15.4, 0.0], "largest_force_left_eV_per_A": 0.05}}, "top": {"r²SCAN+rVV10": {"a_b_c_A": [5.165, 4.96, 5.159], "volume_per_cation_site_A3": 33.04, "by_element": {"Zr": {"coordination": 6.5, "bond_A": 2.125, "bader_charge_e": 2.69}, "O": {"bond_A": 2.125, "bader_charge_e": -1.35}}, "mean_anion_shifts_from_fluorite_A": {"tetragonal_along_a": 0.287, "polar_along_c": -0.146, "antipolar_along_c": 0.107}, "mean_stress_in_the_plane_GPa": -10.4}, "gap_eV": {"r²SCAN+rVV10": 4.7, "HSE06": 5.85}}}, "across the cation planes": {"motion": "The threefold oxygens go on through a plane of cations, by the Pbcm structure. That moves charge the opposite way to the other two routes.", "barrier_meV_per_formula_unit": {"r²SCAN+rVV10": 123.2, "r²SCAN": 132.4, "PBEsol": 130.0, "HSE06": 152.2, "r²SCAN+rVV10 in VASP": 123.0, "RPA@r²SCAN": 143.8}, "polarisation_uC_per_cm2": {"r²SCAN+rVV10": 64.4, "r²SCAN": 65.3, "PBEsol": 64.7, "LDA": 65.6}, "steepest_slope_as_a_field_there_and_back_MV_per_cm": {"r²SCAN+rVV10": [13.7, 13.7], "r²SCAN": [14.4, 14.4], "PBEsol": [14.6, 14.5]}, "reversed_state's_energy_meV_per_formula_unit": {"r²SCAN+rVV10": 0.0, "r²SCAN": 0.0, "PBEsol": 0.0, "LDA": 0.0}, "no_field": "In LDA the band takes another way, or is too irregular for one.", "r²SCAN+rVV10": {"anions'_mean_travel_against_the_cations_A": 0.677, "effective_charge_of_an_anion_over_that_travel_e": -1.96, "images": {"charge_switched_uC_per_cm2": [0.0, 8.7, 19.5, 32.9, 48.3, 64.4, 80.5, 95.9, 109.3, 120.2, 128.8], "energy_meV_per_formula_unit": [0.0, 8.4, 33.4, 71.2, 107.9, 123.0, 108.0, 71.3, 33.4, 8.4, 0.0], "largest_force_left_eV_per_A": 0.03}}, "top": {"r²SCAN+rVV10": {"a_b_c_A": [5.165, 4.96, 5.082], "volume_per_cation_site_A3": 32.55, "by_element": {"Zr": {"coordination": 5.9, "bond_A": 2.103, "bader_charge_e": 2.67}, "O": {"coordination": 3.0, "bond_A": 2.09, "bader_charge_e": -1.34}}, "mean_anion_shifts_from_fluorite_A": {"tetragonal_along_a": 0.373, "polar_along_c": 0.635, "antipolar_along_c": 0.635}, "mean_stress_in_the_plane_GPa": -8.2}, "gap_eV": {"r²SCAN+rVV10": 4.37, "HSE06": 5.43}}}}, "easiest_uniform_route": {"r²SCAN+rVV10": "by the tetragonal structure or with the layers changing roles (within 2 meV)", "r²SCAN": "by the tetragonal structure or with the layers changing roles (within 2 meV)", "PBEsol": "by the tetragonal structure or with the layers changing roles (within 2 meV)", "HSE06": "by the tetragonal structure or with the layers changing roles (within 2 meV)", "r²SCAN+rVV10 in VASP": "by the tetragonal structure or with the layers changing roles (within 2 meV)", "RPA@r²SCAN": "by the tetragonal structure or with the layers changing roles (within 2 meV)"}, "lowest_free_path_found": {"search": "PET-MAD relaxed 14 paths, towards 3 reversed states. The one that was kept, by its r²SCAN+rVV10 top, began as the route across the cation planes, taken by single rows of oxygen. It has 6 high summits in PET-MAD, of which r²SCAN+rVV10 refined 1.", "barrier_meV_per_formula_unit": {"r²SCAN+rVV10": 27.7, "r²SCAN": 27.8, "PBEsol": 25.8, "LDA": 29.5, "HSE06": 31.3, "r²SCAN+rVV10 in VASP": 27.7}, "PET-MAD": {"deepest_well_on_the_way_under_both_polar_states_meV_per_formula_unit": 31}, "r²SCAN+rVV10": {"barrier_eV_per_cell": 0.89, "barrier_over_the_lowest_uniform_one": 0.59, "rows_of_oxygen_at_the_top": {"under a fifth of the way": 4, "on their way": 4, "over four fifths of the way": 0}}, "top": {"r²SCAN+rVV10": {"a_b_c_A": [5.165, 4.96, 5.169], "angles_deg": [87.7, 90.0, 90.0], "volume_per_cation_site_A3": 33.08, "by_element": {"Zr": {"coordination": 6.6, "bond_A": 2.127, "bader_charge_e": 2.68}, "O": {"bond_A": 2.123, "bader_charge_e": -1.34}}, "mean_anion_shifts_from_fluorite_A": {"tetragonal_along_a": 0.343, "polar_along_c": 0.432, "antipolar_along_c": 0.433}, "mean_stress_in_the_plane_GPa": -9.0}, "gap_eV": {"r²SCAN+rVV10": 4.43, "HSE06": 5.54}}}, "changes": {"from": "ZrO2, as a (001) film at 0% biaxial strain", "the barrier to uniform reversal by the tetragonal structure, in meV per formula unit": {"r²SCAN+rVV10": 2.5, "r²SCAN": 3.0, "PBEsol": -0.2, "HSE06": 0.2, "RPA@r²SCAN": -1.0, "methods_agree_on_the_sign": "no"}, "the barrier to uniform reversal with the layers changing roles, in meV per formula unit": {"r²SCAN+rVV10": 2.5, "r²SCAN": 3.1, "PBEsol": -0.2, "HSE06": 0.3, "RPA@r²SCAN": -1.0, "methods_agree_on_the_sign": "no"}, "the barrier to uniform reversal across the cation planes, in meV per formula unit": {"r²SCAN+rVV10": -8.4, "r²SCAN": -13.1, "PBEsol": -7.2, "HSE06": -14.6, "RPA@r²SCAN": -2.6, "methods_agree_on_the_sign": "yes among these, but there is no value in LDA"}, "the barrier on the lowest free path found, in meV per formula unit": {"r²SCAN+rVV10": -5.9, "r²SCAN": -6.8, "PBEsol": -4.9, "LDA": -3.4, "HSE06": -6.6, "methods_agree_on_the_sign": "yes"}, "the polarisation that reverses by the tetragonal structure, in μC/cm²": {"r²SCAN+rVV10": 7.0, "r²SCAN": 7.4, "PBEsol": 6.5, "LDA": 5.6, "methods_agree_on_the_sign": "yes"}, "the polarisation that reverses across the cation planes, in μC/cm²": {"r²SCAN+rVV10": -2.0, "r²SCAN": -2.5, "PBEsol": -1.5, "LDA": -0.5, "methods_agree_on_the_sign": "yes"}}, "r²SCAN+rVV10_structure_at_the_top_by_the_tetragonal_structure": {"cell_A": [[10.331, 0.0, 0.0], [0.0, 9.919, 0.0], [-0.001, -0.003, 10.317]], "fractional_positions": {"Zr": "0.9922 0.0039 0.0292; 0.9922 0.0039 0.5292; 0.0078 0.2461 0.2792; 0.0078 0.2461 0.7792; 0.9922 0.5039 0.0292; 0.9922 0.5039 0.5292; 0.0078 0.7461 0.2792; 0.0078 0.7461 0.7792; 0.2577 0.0039 0.2792; 0.2577 0.0039 0.7792; 0.2422 0.2461 0.0292; 0.2422 0.2461 0.5292; 0.2577 0.5039 0.2792; 0.2577 0.5039 0.7792; 0.2422 0.7461 0.0292; 0.2422 0.7461 0.5292; 0.4922 0.0039 0.0292; 0.4922 0.0039 0.5292; 0.5078 0.2461 0.2792; 0.5078 0.2461 0.7792; 0.4922 0.5039 0.0292; 0.4922 0.5039 0.5292; 0.5078 0.7461 0.2792; 0.5078 0.7461 0.7792; 0.7577 0.0039 0.2792; 0.7577 0.0039 0.7792; 0.7422 0.2461 0.0292; 0.7422 0.2461 0.5292; 0.7577 0.5039 0.2792; 0.7577 0.5039 0.7792; 0.7422 0.7461 0.0292; 0.7422 0.7461 0.5292", "O": "0.1432 0.1147 0.1504; 0.1067 0.1146 0.4004; 0.1432 0.1147 0.6504; 0.1067 0.1146 0.9004; 0.0876 0.3591 0.1297; 0.1624 0.3591 0.3798; 0.0876 0.3591 0.6297; 0.1624 0.3591 0.8798; 0.1432 0.6147 0.1504; 0.1067 0.6146 0.4004; 0.1432 0.6147 0.6504; 0.1067 0.6146 0.9004; 0.0876 0.8591 0.1297; 0.1624 0.8591 0.3798; 0.0876 0.8591 0.6297; 0.1624 0.8591 0.8798; 0.3932 0.1353 0.1504; 0.3568 0.1353 0.4004; 0.3932 0.1353 0.6504; 0.3568 0.1353 0.9004; 0.3377 0.3909 0.1298; 0.4123 0.3909 0.3797; 0.3377 0.3909 0.6298; 0.4123 0.3909 0.8797; 0.3932 0.6353 0.1504; 0.3568 0.6353 0.4004; 0.3932 0.6353 0.6504; 0.3568 0.6353 0.9004; 0.3377 0.8909 0.1298; 0.4123 0.8909 0.3797; 0.3377 0.8909 0.6298; 0.4123 0.8909 0.8797; 0.6432 0.1147 0.1504; 0.6067 0.1146 0.4004; 0.6432 0.1147 0.6504; 0.6067 0.1146 0.9004; 0.5876 0.3591 0.1297; 0.6624 0.3591 0.3798; 0.5876 0.3591 0.6297; 0.6624 0.3591 0.8798; 0.6432 0.6147 0.1504; 0.6067 0.6146 0.4004; 0.6432 0.6147 0.6504; 0.6067 0.6146 0.9004; 0.5876 0.8591 0.1297; 0.6624 0.8591 0.3798; 0.5876 0.8591 0.6297; 0.6624 0.8591 0.8798; 0.8932 0.1353 0.1504; 0.8568 0.1353 0.4004; 0.8932 0.1353 0.6504; 0.8568 0.1353 0.9004; 0.8377 0.3909 0.1298; 0.9123 0.3909 0.3797; 0.8377 0.3909 0.6298; 0.9123 0.3909 0.8797; 0.8932 0.6353 0.1504; 0.8568 0.6353 0.4004; 0.8932 0.6353 0.6504; 0.8568 0.6353 0.9004; 0.8377 0.8909 0.1298; 0.9123 0.8909 0.3797; 0.8377 0.8909 0.6298; 0.9123 0.8909 0.8797"}}, "notes_on_the_results": {"doubts": ["In LDA the band across the cation planes settled on another way than in r²SCAN+rVV10, so its top (114.5 meV per formula unit) isn't counted as this route's barrier.", "In PET-MAD the free path passes through a structure 31 meV per formula unit below both polar states. The barrier that is given counts from the start, and the climb out of that structure is larger."]}, "run_times": ["tighter r²SCAN+rVV10 relaxations of the phases in our DFT code, 6 runs (96 atoms): 34 to 56 s each on 8 vCPUs (AMD EPYC).", "one route's r²SCAN+rVV10 relaxations and elastic bands in our DFT code, with starts and steps from PET-MAD, 3 runs (96 atoms): 273 to 310 s each on 16 vCPUs (AMD EPYC).", "a search for paths with PET-MAD, and its r²SCAN+rVV10 saddles in our DFT code, 2 runs (96 atoms): 738 to 1,425 s each on 16 vCPUs (AMD EPYC).", "r²SCAN+rVV10 single points in our DFT code, with a search for lower electronic states and Bader charges (96 atoms): 479 s on 16 vCPUs (AMD EPYC).", "the phases, bands and saddle relaxed again in r²SCAN, in our DFT code, with steps from PET-MAD (96 atoms): 610 s on 16 vCPUs (AMD EPYC).", "tighter r²SCAN relaxations of the phases in our DFT code (96 atoms): 214 s on 8 vCPUs (AMD EPYC).", "r²SCAN single points in our DFT code, with a search for lower electronic states (96 atoms): 202 s on 16 vCPUs (AMD EPYC).", "the phases, bands and saddle relaxed again in PBEsol, in our DFT code, with steps from PET-MAD (96 atoms): 384 s on 16 vCPUs (AMD EPYC).", "tighter PBEsol relaxations of the phases in our DFT code (96 atoms): 107 s on 8 vCPUs (AMD EPYC).", "PBEsol single points in our DFT code, with a search for lower electronic states (96 atoms): 58 s on 16 vCPUs (AMD EPYC).", "the phases, bands and saddle relaxed again in LDA, in our DFT code, with steps from PET-MAD (96 atoms): 554 s on 16 vCPUs (AMD EPYC).", "tighter LDA relaxations of the phases in our DFT code (96 atoms): 231 s on 8 vCPUs (AMD EPYC).", "LDA single points in our DFT code, with a search for lower electronic states (96 atoms): 51 s on 16 vCPUs (AMD EPYC).", "HSE06 single points in our DFT code, with a search for lower electronic states (96 atoms): 57 s on one H100.", "single point with r²SCAN, then the RPA, in our DFT code, 2 runs (12 atoms): 16 to 17 s each on one H100.", "single point with r²SCAN, then the RPA, in our DFT code, 5 runs (12 atoms): 16 to 23 s each on one H200.", "r²SCAN+rVV10 single points in our DFT code, with a search for lower electronic states and Berry phases (96 atoms): 711 s on 16 vCPUs (AMD EPYC).", "r²SCAN single points in our DFT code, with a search for lower electronic states and Berry phases (96 atoms): 547 s on 16 vCPUs (AMD EPYC).", "PBEsol single points in our DFT code, with a search for lower electronic states and Berry phases (96 atoms): 155 s on 16 vCPUs (AMD EPYC).", "LDA single points in our DFT code, with a search for lower electronic states and Berry phases (96 atoms): 128 s on 16 vCPUs (AMD EPYC)."]}